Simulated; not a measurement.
{"formula": "YAsTe", "space_group": "Pnma", "property": "surface energy and band edges", "of": {"face": "(1 0 2)", "terminations": ["As, with As at 0.14 Å beneath it as cut", "Te, with Te at 0.39 Å and As at 0.86 Å beneath it as cut"]}, "method": {"name": "r²SCAN+rVV10 on a slab", "program": "dft"}, "notes": ["The slab's two sides differ, so its energy and stress are their means, and any pair of numbers is in the order of the terminations.", "The slab is bare and stoichiometric. A learned potential (PET-OMat) chose its cut.", "The values leave out spin–orbit coupling."], "caution": "Some of these results are doubtful; see the notes after them.", "structure": {"cell": {"a": 7.527, "b": 4.043, "c": 9.901}, "sites": [["Y", "4c", 0.2308, 0.25, 0.1587], ["As", "4c", 0.096, 0.25, 0.4607], ["Te", "4c", 0.085, 0.25, 0.8516]], "relaxed_in": "r²SCAN+rVV10", "starting_structure": "a calculated one, made by putting other elements into a structure from the Materials Project or the Crystallography Open Database and relaxing it with the learned potential PET-OMat", "slab": {"atoms": 60, "thickness_A": 20.7, "surface_cell": {"a": 4.04, "b": 18.02, "gamma": 90.0}}}, "values": {"mean_surface_energy_J_per_m2": null, "ionisation_energy_eV": null, "electron_affinity_eV": null}, "ground_state": {"method": "r²SCAN+rVV10", "program": "dft", "energy_above_hull_meV_per_atom": 0, "magnetic_order": "none"}, "notes_on_the_results": {"notes": ["As cut, the slab seems to have an electric field inside, from a polar cut or from charge that passes between its sides, and it wasn't relaxed. Another termination of this face needn't have one. Such a field tilts a slab's levels, and makes its energy depend on its thickness. So its figures are unreliable, and none is given as a value.", "The cut breaks 8.2 Y–As (2.99 to 3.16 Å) and 8.2 Y–Te (3.11 to 3.23 Å) bonds per nm², besides 8.2 As–Te (3.32 Å) contacts, for the two new faces together.", "The remaining notes are on the crystal's structure and ground state.", "In r²SCAN+rVV10, a gap as narrow as this crystal's is often half the real one, or less."], "on_the_method": {"known_error": "None applies, since it gives no value."}}, "run_times": {"this_property": ["The learned potential PET-OMat, first guess at the structure, which DFT may not use (12 atoms): 10 s on 4 vCPUs (Intel Xeon).", "The learned potential PET-OMat, screening and relaxations of candidate slabs, 3 runs (at most 128 atoms): from 49 s (1 face) to 3.4 min (14 faces) on 16 vCPUs, summing to 6.5 min.", "r²SCAN+rVV10 relaxation in a fixed cell, 6 runs (cell with vacuum): from 29 s (24 atoms, 12 k-points, 5 steps) to 11 min (120 atoms, 10 k-points, 6 steps) on 16 vCPUs (Intel Xeon), summing to 23 min.", "r²SCAN+rVV10 relaxation in a fixed cell (36 atoms, 12 k-points, cell with vacuum, 5 steps): 5 s on one H100 GPU.", "r²SCAN+rVV10 single point, 11 runs: from 14 s (24 atoms, 21 k-points, cell with vacuum) to 9.3 min (120 atoms, 21 k-points, cell with vacuum) on 16 vCPUs, summing to 34 min.", "r²SCAN+rVV10 single point, 8 runs: from 10 s (12 atoms, 112 k-points) to 86 s (12 atoms, 672 k-points) on 4 vCPUs, summing to 6.3 min.", "r²SCAN+rVV10 single point with band energies, 2 runs (36 atoms, cell with vacuum): 53 s (21 k-points, bands at 21 k-points) and 1.9 min (28 k-points, bands at 26 k-points) on 16 vCPUs (Intel Xeon).", "r²SCAN+rVV10 single point with band energies (12 atoms, 72 k-points, bands at 1 k-point): 12 s on 4 vCPUs (Intel Xeon 6975P-C).", "HSE06 single point with band energies (12 atoms, 72 k-points, bands at 4 k-points): 62 s on 16 vCPUs (Intel Xeon).", "HSE06 single point, 2 runs (24 atoms, cell with vacuum): 81 s (8 k-points) and 1.7 min (12 k-points) on 16 vCPUs (Intel Xeon).", "HSE06 single point (72 atoms, 6 k-points, cell with vacuum): 11 min on 32 vCPUs (Intel Xeon).", "Together these used 25 vCPU-hours and 5 s of an H100.", "These runs were for 4 cuts of its faces together."]}}